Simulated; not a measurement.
{"formula": "Co3PtAl4", "space_group": "P4/mmm", "property": "optical response and colour of a metal", "method": {"name": "r²SCAN", "program": "dft", "known_error": "In our tests on 21 metals, its reflectance near 633 nm missed the measured one by 4 percentage points in the median, but by 19 to 28 in copper, TiN and AuAl₂, and in an earlier test by 38 in VN."}, "notes": ["The spectrum is that of independent particles, without local fields or spin–orbit coupling. The free electrons' damping isn't calculated, but taken as 0.1 eV. The transitions between bands are smeared by 0.1 eV, and their lifetimes, which would smooth peaks and dips, are left out.", "A reflectance is a flat surface's at normal incidence, and the colour is that of its mirror reflection in daylight. They and ε are means over polarisations. The film is free-standing and has that mean ε, and the sunlight is AM1.5G. The sphere is far smaller than the wavelength, and a value for a range is a mean over photon energy.", "These are the figures of the magnetic order that is given, and can change much with that order. The plasma energy and colour can be far off if the moments are false.", "The lowest plasmon is taken as the first energy at which ε₁ rises through zero with an ε₂ under 2, or under 5 if that zero is sharp. The strongest peak of energy loss can lie far higher. Over 8 eV ε₁ often grazes zero, so the plasmon can be many eV wide, and another zero could have counted. Its energy hasn't been tested against measurement.", "The remaining notes are on the crystal's structure and ground state.", "r²SCAN puts the magnetic metals Cr, Fe and Co too low in energy beside many of their compounds, so one that has been made can seem unstable, most of all where that element is among its competing phases.", "r²SCAN can give a metal moments that are too large, or that the real one lacks, and can choose the wrong order."], "structure": {"cell": {"a": 4.119, "c": 5.796}, "sites": [["Co", "1a", 0, 0, 0], ["Co", "1b", 0, 0, 0.5], ["Co", "1c", 0.5, 0.5, 0], ["Pt", "1d", 0.5, 0.5, 0.5], ["Al", "4i", 0, 0.5, 0.2357]], "relaxed_in": "r²SCAN", "starting_structure": "a calculated one from the Alexandria database"}, "values": {"unscreened_plasma_energy_of_free_electrons_eV": 4.93, "least_unscreened_plasma_energy_over_polarisations_eV": 3.97, "polarisation_of_plasmon_and_onset": "across c", "lowest_plasmon_eV": 20.22, "interband_onset_eV": null, "reflectance_percent": {"450 nm": 41, "550 nm": 43, "633 nm": 49, "650 nm": 50}, "permittivity_at_633_nm": {"ε1": -0.11, "ε2": 15}, "interband_ε2": {"0.5 eV": 32, "0.75 eV": 26, "1 eV": 15, "1.25 eV": 16, "1.5 eV": 17, "2 eV": 14, "3 eV": 11, "5 eV": 8.2}, "plasmonic_quality_−ε1/ε2_at_633_nm": 0.01, "colour_CIELAB": {"L*": 72, "a*": 3, "b*": 3, "C*": 4}, "sunlight_absorbed_by_an_opaque_piece_percent": 47, "daylight_through_a_10_nm_film_percent": 34, "width_of_hyperbolic_range_eV": 0.0, "absorption_of_a_small_sphere_in_water_um2_per_um3": {"400 to 700 nm": 17, "700 to 1350 nm": 7.4}, "mean_interband_ε2_from_800_to_2500_nm": 20}, "ground_state": {"method": "r²SCAN", "program": "dft", "energy_above_hull_meV_per_atom": 2, "magnetic_order": "ferrimagnetic", "kind_of_order_is_decided_in_this_method": false}, "notes_on_the_results": {"notes": ["The free electrons' plasma energy is 4.93 eV (5.3 across c and 4.0 along c). The plasmon is given for light polarised across c, where the crystal conducts best. That polarisation's ε₁ first rises through zero at 2.01 eV, but with an ε₂ of 12 that is too damped to count as a plasmon. The lowest zero that is sharp, or has little loss, is the plasmon at 20.22 eV.", "Up to 8 eV, the mean ε₂ of the transitions between bands has a local peak of 32 at 0.5 eV. For light polarised across c, the ε₂ of the transitions between bands is already over 1 at 0.3 eV, the lowest energy that is looked at, so no onset is given. A clear window, in which it stays under 1 just above the plasmon, is looked for only where the plasmon lies under 5 eV.", "At 633 nm, by axis, ε is −0.42 + 12i across c and 0.52 + 21i along c. Depending on the polarisation, it reflects 46% across c and 54% along c, a contrast of 8 points.", "The absorption of a small sphere of it in water has no strong, clear peak between 0.5 and 5 eV, but rises to 45 μm² per μm³ by 5 eV. The sphere's plasmon needs ε₁ near −3.5 and a small ε₂.", "From 0.97 eV to 2.00 eV, ε₁ is negative for one polarisation and positive for another, and that is the widest of several such stretches. But to count as hyperbolic it has to be larger in size than ε₂ in both, and no such range is 0.05 eV wide. Within that stretch it comes nearest at 1.19 eV, where ε is −7.1 + 16i across c and 8.2 + 19i along c."]}, "run_times": {"this_property": ["r²SCAN single point with independent-particle optics (8 atoms, 864 k-points, 94 bands, k·p interpolation between the k-points, spin-polarised): 1.8 min on 4 vCPUs (AMD EPYC)."]}}